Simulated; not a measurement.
{"formula": "Cu2ZnSnSe4", "space_group": "I-4", "property": "self-trapping of a carrier as a small polaron", "of": {"carrier": "electron"}, "method": {"name": "r²SCAN supercell at one k-point, searched from several distortions in PBEsol, with the carrier's self-interaction avoided by taking its energy from an orbital of the distorted, neutral cell and its forces from a run with a twentieth of it, and corrected for the cell's size", "program": "VASP 6.6.1, with our DFT code for the permittivities, and pydefect 0.10.1 for the correction", "known_error": "In 34 cases in oxides and halides, of which only three were free holes, it agreed with measurement on whether a carrier traps itself."}, "notes": ["The values leave out spin–orbit coupling.", "The remaining notes are on the crystal's structure and ground state.", "r²SCAN puts Cu's and Ag's filled d levels too high, so such a compound's gap is typically 0.6 to 1.1 eV too narrow, and can close."], "caution": "Some of these results are doubtful; see the notes after them.", "structure": {"cell": {"a": 5.699, "c": 11.383}, "sites": [["Cu", "2a", 0, 0, 0], ["Cu", "2c", 0, 0.5, 0.25], ["Zn", "2b", 0, 0, 0.5], ["Sn", "2d", 0, 0.5, 0.75], ["Se", "8g", 0.2332, 0.2591, 0.1201]], "relaxed_in": "r²SCAN", "starting_structure": "a calculated one from the Materials Project"}, "values": {"trapping_energy_eV": null}, "ground_state": {"method": "r²SCAN", "program": "our DFT code", "energy_above_hull_meV_per_atom": 6, "magnetic_order": "none"}, "notes_on_the_results": {"notes": ["The supercell has 48 atoms, and its images lie 10.7 Å apart. In that cell, at one mean-value k-point, away from Γ, VASP relaxed three starting distortions with PBEsol, in which none gave a state that counts as trapped, and then the likeliest of them with r²SCAN. In r²SCAN, at that k-point, the undistorted cell's lowest empty orbital is 56% on Se, 26% on Sn and 17% on Cu, counting only what lies within spheres about the atoms, which would miss much of it if it is s-like. The electron's level is the energy of the lowest empty orbital of the distorted, neutral cell.", "Self-trapping energy: not settled, since from one starting structure its level reached the other band edge, which a semilocal gap puts too near, and the method can't follow it there.", "No starting structure that finished left the electron localised."]}, "run_times": {"this_property": ["Our DFT code, r²SCAN single point (8 atoms, 4×4×4 k-mesh): 9 s on 4 vCPUs (AMD EPYC).", "Our DFT code, r²SCAN DFPT permittivity and Born charges with their ground state (8 atoms, 4×4×4 k-mesh): 3.3 min on 16 vCPUs (AMD EPYC).", "Our DFT code, r²SCAN DFPT Γ-point phonons with their ground state (8 atoms, 4×4×4 k-mesh): 13 min on 16 vCPUs (AMD EPYC)."]}}